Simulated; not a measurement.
{"formula": "Nb2Cr3Mn", "space_group": "R-3m", "property": "Bader charges", "method": {"name": "r²SCAN, with Bader's analysis of the density", "program": "our DFT code", "known_error": "In our tests on over 100 crystals, our DFT code's and VASP's mean charges of an element differed by 0.01 e in the median, and by about 0.3 e at most, in perchlorates, where our DFT code's match a calculation with all the electrons."}, "notes": ["A Bader charge is not an oxidation state: in a salt it's usually smaller, and in an alloy it also counts how the atoms share the space.", "Our own script averages the atoms' charges, and gives any maximum of the density on a bond between two like atoms of a non-metal or metalloid to those atoms.", "Electrons between the atoms, as in an electride, count as an atom's unless the density has a maximum there.", "The remaining notes are on the crystal's structure and ground state.", "r²SCAN puts the magnetic metals Cr, Fe and Co too low in energy beside many of their compounds, so one that has been made can seem unstable, most of all where that element is among its competing phases.", "r²SCAN can give a metal moments that are too large, or that the real one lacks, and can choose the wrong order."], "caution": "The crystal's structure or ground state is in some doubt; see the notes after the results.", "structure": {"cell": {"a": 4.854, "c": 12.411}, "sites": [["Nb", "6c", 0, 0, 0.3765], ["Cr", "9d", 0.5, 0, 0.5], ["Mn", "3a", 0, 0, 0]], "relaxed_in": "r²SCAN", "starting_structure": "a calculated one from the Alexandria database"}, "values": {"mean_charges_e": {"Nb": 0.73, "Cr": -0.31, "Mn": -0.53}, "mean_basin_volumes_Å3": {"Nb": 15.3, "Cr": 13.3, "Mn": 13.8}}, "ground_state": {"method": "r²SCAN", "program": "our DFT code", "energy_above_hull_meV_per_atom": 133, "magnetic_order": "ferrimagnetic", "kind_of_order_is_decided_in_this_method": false}, "notes_on_the_results": {"notes": ["The remaining notes are on the crystal's structure and ground state.", "The magnetic order is undecided, since the lowest states are too close to rank with confidence.", "In its magnetic order, a distortion strains the crystal by up to 2.9%, which is averaged out in the structure that is given."]}, "run_times": {"this_property": ["Our DFT code, r²SCAN single point with Bader charges (6 atoms, 10×10×10 k-mesh, spin-polarised): 47 s on 16 vCPUs (AMD EPYC)."]}}